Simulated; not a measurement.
{"material": "rutile TiO₂ with 1 Ba for Ti and 1 O vacancy in 16 formula units, in the lowest arrangement found, stress-free", "wanted": "its permittivity, soft modes and gap, as a capacitor's dielectric", "series": ["rutile TiO₂ with 1 M for Ti and 1 O vacancy in 16 formula units, in the lowest arrangement found, stress-free: M changes", "rutile TiO₂ with n times 1 Ba for Ti and 1 O vacancy, in the lowest arrangement found, stress-free: the share changes", "rutile TiO₂ with 1 Ba for Ti in 16 formula units, made neutral, in the lowest arrangement found, stress-free: what makes it neutral changes"], "method": "Plane-wave PAW DFT in VASP 6.6.1 (a patched build, r10), at 0 K and without spin, in a neutral periodic cell, Ti₁₅BaO₃₁. It has a cutoff of 600 eV, mostly the GW potentials, a correction for Pulay stress, and 8 k-points, moved a quarter of a step off Γ. The learned potential PET-MAD relaxed all 8 distinct arrangements of the added and missing atoms. It then searched for distortions from 178 shaken starts, and PBEsol relaxed its lowest minimum. The arrangements had two searches, of which the second and longer favoured symmetric ones, and replaced the first only if PBEsol put it 3 meV per formula unit lower. Each functional relaxed the atoms and the lattice itself, and went on downhill wherever a vibration at Γ was unstable, alone or with a strain, whose stiffness was taken from the learned potential. So only distortions with this cell's period were tried. Force constants are by central differences: along all 138 directions in PBEsol, and along the soft and polar ones (22 in r²SCAN+rVV10 and 26 in the LDA) in the others, with PBEsol's between the rest. Optical permittivities and Born charges are by perturbation theory, which VASP doesn't have for meta-GGAs. So each permittivity that is labelled r²SCAN+rVV10 has that functional's structure and forces, but PBEsol's optical part and Born charges on that structure. For fields of 1 MV/cm, the atoms are relaxed at fixed strain under the field's forces on their zero-field Born charges, with the symmetry that the field leaves. Gaps are on a finer mesh through Γ. A hybrid's is for the r²SCAN+rVV10 structure, as PBEsol's gap there plus the hybrid's change from it on a coarse mesh. The dielectric-dependent hybrid is PBE0 with its share of exact exchange set to 1 over PBEsol's mean optical permittivity there.", "definitions": "Permittivities are relative and at fixed strain, for one domain with classical ions at 0 K, and have no part from moving walls, hopping defects or carriers. a, b and c are the conventional axes of the ideal rutile structure, as this cell deforms them. Where it shears them, values along a, b and c are along the three perpendicular directions that lie nearest to them. A mean is a third of the trace. A numerical range is for every force constant being 0.1 eV/Å² stiffer or softer, and a permittivity is given as over a value where a direction that carries a dipole is too flat to resolve. The permittivity between two fields is the change in electric displacement over the change in field, each applied to the relaxed cell. An axis's soft mode is the lowest transverse vibration that gives at least a tenth of the ions' permittivity along it, or else the one that gives most. Where several give about a tenth, a slight change in the forces can change which that is. A negative frequency is an imaginary one. A polar distortion is one that allows a polarisation which the ions on their ideal sites wouldn't, and may be only a dopant's off-centring. Shifts are from the nearest ideal sites, less the anions' mean shift. Their polarisation has no part from the electrons, and includes that of the atoms that move around a dopant or vacancy, which isn't ferroelectricity. Space groups hold within 0.012 Å, and coordinations are Hoppe's effective ones. A cell's framework is the bonds of the cations on Ti's sites, up to 1.3 times each one's mean length. The cell counts as its phase while it keeps most of the ideal framework's bonds, gains few others, and keeps roughly its shape, so it may be tilted, distorted, or rebuilt around a dopant.", "known_errors": ["Against measurements, where the first method is judged by marks that were set beforehand. In these checks alone, a cell with any polar distortion counts as having a 1/ε of 0, since none of the measured crystals is ferroelectric.", "1/ε of rutile, anatase, SnO₂ and GeO₂ at room temperature, in r²SCAN+rVV10, PBEsol and the LDA: 7 values are off by a mean 27%, 31% and 21%, or with signs −23%, −31% and −19% (mark 20%). That misses.", "1/ε of rutile, titanates and BaZrO₃ under 50 K, in r²SCAN+rVV10, PBEsol and the LDA: 6 values are off by a mean 32%, 49% and 31%, or with signs −27%, −49% and −2.7% (mark 20%). That misses.", "1/ε between undoped oxides or their axes, in r²SCAN+rVV10, PBEsol and the LDA: 20 changes are off by 23%, 24% and 26% of their mean size (mark 50%); the sign is right in 20, 20 and 20 of 20 (mark 80%). That passes. Scored again afterwards, with each polar cell's own permittivity: 20 changes are off by 24%, 26% and 26% of their mean size; the sign is right in 20, 19 and 20 of 20.", "1/ε with doping or alloying, in rutile, perovskites and MgO, where Al in rutile has only a sign, in r²SCAN+rVV10, PBEsol and the LDA: 7 changes are off by 132%, 122% and 136% of their mean size (mark 50%); the sign is right in 8, 5 and 7 of 10 (mark 80%). That misses. Scored again afterwards, with each polar cell's own permittivity: 7 changes are off by 62%, 72% and 63% of their mean size; the sign is right in 8, 6 and 7 of 10.", "SrTiO₃'s permittivity between ±1 MV/cm at room temperature, from a fit that is probably extrapolated, and which of two directions in rutile a field lowers more, in r²SCAN+rVV10, PBEsol and the LDA: 1 value is off by 39%, 54% and 17%, or with signs 39%, 54% and 17% (mark 30%); the sign is right in 1, 1 and 1 of 1 (mark 100%). That misses.", "Undoped oxides' soft modes at room temperature, in r²SCAN+rVV10, PBEsol and the LDA: 11 values are off by a mean 17%, 27% and 15%, or with signs −14%, −27% and −9% (mark 15%). That misses.", "Undoped oxides' lattice constants at room temperature, in r²SCAN+rVV10, PBEsol and the LDA: 12 values are off by a mean 0.2%, 0.3% and 1.2%, or with signs −0.2%, −0.3% and −1.2% (mark 0.5%). That passes.", "Undoped oxides' optical permittivity, which for the first method is PBEsol's on its structure, in r²SCAN+rVV10, PBEsol and the LDA: 7 values are off by a mean 15%, 16% and 15%, or with signs 15%, 16% and 15% (mark 10%). That misses.", "Undoped oxides' gaps, mostly optical ones, in HSE06, the dielectric-dependent hybrid, r²SCAN+rVV10, PBEsol and the LDA: 18 values are off by a mean 8%, 6%, 29%, 42% and 40%, or with signs −2.6%, 3.0%, −29%, −42% and −40% (mark 10%); 11 changes are off by 38%, 20%, 38%, 48% and 43% of their mean size (mark 50%); the sign is right in 10, 11, 10, 9 and 10 of 11 (mark 80%). That passes.", "Undoped rutile TiO₂ is much too soft here. Its permittivity in r²SCAN+rVV10 is about 270 along a and 440 along c, against a measured 90 and 167 at room temperature, and 115 and 251 at 4 K (Samara and Peercy). So it probably turns polar too readily with strain or dopants. In PBEsol even the stress-free crystal distorts, by its vibration at (½, ½, ¼), which the real one doesn't.", "A ferroelectric cell's permittivity is that of one frozen domain. So a dopant or strain that makes it more polar can lower it here, and yet raise it at room temperature, by bringing the Curie point nearer. No such permittivity has a check against measurements.", "A finer k-mesh moved a soft mode's force constant by up to 0.1 eV/Å² in rutile, anatase and SrTiO₃, which is about 3% of a permittivity of 100, and 30% of one of 1,000. Equivalent axes can differ by as much. Four cases were repeated whole on finer meshes, which moved their gaps by under 1%.", "In the first 63 repeats in Quantum ESPRESSO, with other potentials, PBEsol's 1/ε differed by a median 3%. Soft crystals differed more: KTaO₃'s permittivity was about 330 here and 2,500 there, and BaO's 109 and 75.", "A doped cell is one arrangement, and not an average over them. So the arrangement, and the cell's shape, can decide the sign of a change, and of a trend with the share.", "The learned potential slightly favours polar forms. Of the first 135 cells that were searched again from another seed, two ended lower, by 1 and 4 meV per formula unit. "], "doubts": ["Some of these results are doubtful; see the notes after them."], "static_permittivity_along_a_b_c": {"r²SCAN+rVV10": [50.2, 60.0, 75.3], "PBEsol": [53.5, 66.0, 82.3], "LDA": [48.8, 59.0, 79.0]}, "mean_static_permittivity": {"r²SCAN+rVV10": 61.8, "PBEsol": 67.3, "LDA": 62.3}, "optical_permittivity_along_a_b_c": {"PBEsol on the r²SCAN+rVV10 structure": [6.29, 6.42, 7.22], "PBEsol": [6.25, 6.37, 7.19], "LDA": [6.4, 6.57, 7.35]}, "along c (the most polarisable axis in PBEsol)": {"static_permittivity's_numerical_range": {"r²SCAN+rVV10": [73.3, 77.6], "PBEsol": [79.7, 85.3], "LDA": [76.8, 81.4]}, "permittivity_between_fields_of_±1_MV_per_cm": {"r²SCAN+rVV10": 75.4, "PBEsol": 82.8, "LDA": 79.1}, "polarisation_gained_in_each_field_uC_per_cm2": {"r²SCAN+rVV10": [6.7, 6.47], "PBEsol": [7.34, 7.15], "LDA": [7.11, 6.72]}, "energy_stored_in_each_field_J_per_cm3": {"r²SCAN+rVV10": [3.37, 3.22], "PBEsol": [3.7, 3.56], "LDA": [3.59, 3.33]}}, "soft_mode_along_a_b_c_per_cm": {"r²SCAN+rVV10": [164, 194, 211], "PBEsol": [220, 186, 198], "LDA": [163, 190, 209]}, "its_share_of_the_ions'_permittivity": {"r²SCAN+rVV10": [0.12, 0.09, 0.09], "PBEsol": [0.1, 0.1, 0.1], "LDA": [0.12, 0.08, 0.17]}, "the_cell's_lowest_and_highest_optical_vibration_per_cm": {"PBEsol": [64, 870]}, "gap_eV": {"r²SCAN+rVV10": 2.55, "PBEsol": 2.19, "LDA": 2.15, "HSE06": 3.76, "dielectric-dependent hybrid": 3.57}, "dielectric-dependent_hybrid's_share_of_exact_exchange": 0.151, "space_group": {"r²SCAN+rVV10": "P1, with a polar distortion", "PBEsol": "P1, with a polar distortion", "LDA": "P1, with a polar distortion"}, "a_b_c_A": {"r²SCAN+rVV10": [4.58, 4.706, 2.978], "PBEsol": [4.589, 4.712, 2.969], "LDA": [4.531, 4.661, 2.948]}, "angles_deg": {"r²SCAN+rVV10": [90.8, 88.8, 90.9], "PBEsol": [90.8, 88.8, 91.0], "LDA": [90.7, 88.9, 90.8]}, "volume_per_formula_unit_A3": {"r²SCAN+rVV10": 32.08, "PBEsol": 32.09, "LDA": 31.12}, "mean_polar_shift_of_Ti_along_a_b_c_A": {"r²SCAN+rVV10": [0.159, -0.039, 0.034], "PBEsol": [0.156, -0.039, 0.035], "LDA": [0.157, -0.035, 0.037]}, "polarisation_of_the_ions'_shifts_by_formal_charges_uC_per_cm2": {"r²SCAN+rVV10": 39.5, "PBEsol": 38.9, "LDA": 40.0}, "what_explains_them_in_r²SCAN+rVV10": {"by_element": {"Ti": {"mean_bond_A": 1.927, "shortest_bond_A": 1.735, "coordination": 5.2, "largest_shift_A": 1.93, "mean_PBEsol_born_charge_along_a_b_c_e": [5.37, 5.6, 6.46]}, "Ba": {"mean_bond_A": 2.776, "shortest_bond_A": 2.505, "coordination": 9.9, "largest_shift_A": 1.61, "mean_PBEsol_born_charge_along_a_b_c_e": [2.94, 2.88, 3.26]}, "O": {"largest_shift_A": 0.31, "mean_PBEsol_born_charge_along_a_b_c_e": [-2.69, -2.8, -3.23]}}, "framework's_bonds": {"ideal": 93, "lost": 3, "new": 12}, "cations_on_the_sites_beside_each_anion_vacancy": ["Ba Ti Ti"], "valence_edge": {"over_the_mean_potential_at_the_oxygen_cores_eV": 122.58, "elements'_shares": {"O": 0.97}}, "conduction_edge": {"over_the_mean_potential_at_the_oxygen_cores_eV": 125.13, "elements'_shares": {"Ti": 0.93, "O": 0.07}}}, "changes": {"from": "rutile TiO₂, stress-free", "1000 over the mean static permittivity": {"r²SCAN+rVV10": 13.1, "PBEsol": 12.8, "LDA": 12.0, "methods_agree_on_the_sign": "yes"}, "the permittivity between fields of ±1 MV/cm along the most polarisable axis": {"r²SCAN+rVV10": -228.6, "PBEsol": -332.2, "LDA": -192.9, "methods_agree_on_the_sign": "yes"}, "the gap, in eV": {"r²SCAN+rVV10": 0.34, "PBEsol": 0.32, "LDA": 0.31, "HSE06": 0.36, "dielectric-dependent hybrid": 0.57, "methods_agree_on_the_sign": "yes"}}, "r²SCAN+rVV10_structure": {"cell_A": [[4.601, 4.627, 5.972], [4.481, 4.707, -5.941], [-4.677, 4.784, -6.034]], "fractional_positions": {"Ti": "0.1442 0.3653 0.0122; 0.0206 0.9791 0.9981; 0.3686 0.1233 0.9973; 0.0864 0.8819 0.4764; 0.9965 0.4817 0.5230; 0.3551 0.6107 0.4920; 0.2445 0.2155 0.5207; 0.6160 0.3870 0.4920; 0.5032 0.0212 0.4899; 0.2703 0.7382 0.0027; 0.6556 0.8665 0.0446; 0.4860 0.7058 0.7886; 0.9082 0.6068 0.0380; 0.7542 0.2596 0.9498; 0.7507 0.7382 0.5343", "Ba": "0.7286 0.2522 0.2716", "O": "0.0968 0.0952 0.4855; 0.2195 0.2585 0.7092; 0.4677 0.9857 0.7102; 0.0374 0.4631 0.3205; 0.0988 0.5948 0.9977; 0.2781 0.2256 0.3127; 0.1653 0.1334 0.0252; 0.3482 0.3311 0.0110; 0.5983 0.1084 0.9976; 0.0540 0.9583 0.8312; 0.2835 0.7348 0.7974; 0.1512 0.6444 0.5085; 0.3450 0.8401 0.5035; 0.2299 0.7558 0.2097; 0.4163 0.3807 0.5388; 0.5954 0.5958 0.5109; 0.7994 0.2177 0.8011; 0.4672 0.5181 0.2176; 0.6399 0.1520 0.5213; 0.8334 0.3727 0.4931; 0.5397 0.4819 0.8155; 0.9504 0.0357 0.1891; 0.7051 0.7616 0.7123; 0.9749 0.5099 0.7136; 0.5452 0.9733 0.3212; 0.4221 0.8876 0.0229; 0.7856 0.7253 0.3167; 0.6785 0.6359 0.0377; 0.8553 0.8433 0.0073; 0.9008 0.3936 0.0185; 0.9061 0.8748 0.5162"}}, "notes_on_the_results": {"doubts": ["The rutile cell is partly rebuilt, since its framework has 12 bonds that the ideal phase lacks.", "In r²SCAN+rVV10, PBEsol and the LDA the cell is polar, so its permittivity may be a frozen ferroelectric's, and far from that at room temperature."]}, "run_times": ["a search with the learned potential PET-MAD, 4 runs (47 atoms): 282 to 364 s each on 16 vCPUs (AMD EPYC, Intel Xeon).", "a search with the learned potential PET-MAD, 4 runs (47 atoms): 370 to 574 s each on 32 vCPUs (AMD EPYC, Intel Xeon).", "PBEsol relaxation in VASP, 11 runs (47 atoms): 150 to 675 s each on 32 vCPUs (AMD EPYC, Intel Xeon).", "PBEsol forces on displaced atoms in VASP, 34 runs (47 atoms): 1,145 to 4,106 s each on 32 vCPUs (AMD EPYC, Intel Xeon).", "r²SCAN+rVV10 relaxation in VASP, 5 runs (47 atoms): 536 to 1,879 s each on 32 vCPUs (AMD EPYC).", "PBEsol permittivity and Born charges by perturbation theory in VASP, 3 runs (47 atoms): 1,556 to 5,174 s each on 32 vCPUs (AMD EPYC).", "r²SCAN+rVV10 forces on displaced atoms in VASP, 22 runs (47 atoms): 1,028 to 3,565 s each on 32 vCPUs (AMD EPYC, Intel Xeon).", "r²SCAN+rVV10 relaxation under constant forces in VASP, 2 runs (47 atoms): 1,916 to 3,046 s each on 32 vCPUs (AMD EPYC).", "r²SCAN+rVV10 levels on a fine mesh in VASP (47 atoms): 1,453 s on 32 vCPUs (Intel Xeon).", "PBEsol relaxation under constant forces in VASP, 2 runs (47 atoms): 542 to 872 s each on 32 vCPUs (AMD EPYC).", "PBEsol levels on a fine mesh in VASP, 5 runs (47 atoms): 499 to 1,027 s each on 32 vCPUs (AMD EPYC, Intel Xeon).", "LDA relaxation in VASP, 5 runs (47 atoms): 132 to 1,215 s each on 32 vCPUs (AMD EPYC, Intel Xeon).", "LDA forces on displaced atoms in VASP, 10 runs (47 atoms): 269 to 3,449 s each on 32 vCPUs (AMD EPYC, Intel Xeon).", "LDA permittivity and Born charges by perturbation theory in VASP (47 atoms): 3,378 s on 32 vCPUs (AMD EPYC).", "LDA relaxation under constant forces in VASP, 2 runs (47 atoms): 595 to 810 s each on 32 vCPUs (AMD EPYC, Intel Xeon).", "LDA levels on a fine mesh in VASP (47 atoms): 898 s on 32 vCPUs (AMD EPYC).", "HSE06 single point in VASP, 4 runs (47 atoms): 1,019 to 1,908 s each on 32 vCPUs (AMD EPYC, Intel Xeon).", "dielectric-dependent hybrid single point in VASP (47 atoms): 1,736 s on 32 vCPUs (AMD EPYC)."]}